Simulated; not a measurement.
{"formula": "TiW3", "space_group": "P4/mmm", "property": "electric field gradients and quadrupole couplings", "method": {"name": "r²SCAN", "program": "dft", "known_error": "In our tests on 74 crystals, 83 quadrupole couplings of various elements lay typically 10% from the measured ones, and within 25% four times in five, though small ones can be far off."}, "notes": ["The gradients are for atoms at rest. Vzz is the tensor's principal value of largest size. A coupling is the size of eQVzz/h, for the isotope's tabulated quadrupole moment Q (Stone, IAEA, INDC(NDS)-0833, 2021). A site's number counts its element's sites in the structure's order.", "Spin–orbit coupling is left out, which can move the gradients at and beside W. In our tests it moved some heavy elements' by next to nothing, and Bi's in Bi₂Se₃ by over half.", "We haven't compared a gradient at W1 and W2 with measurement, so the known error doesn't cover it."], "caution": "Some of these results are doubtful; see the notes after them.", "structure": {"cell": {"a": 4.479, "c": 3.147}, "sites": [["Ti", "1a", 0, 0, 0], ["W", "1c", 0.5, 0.5, 0], ["W", "2e", 0, 0.5, 0.5]], "relaxed_in": "r²SCAN", "starting_structure": "a calculated one from the Alexandria database"}, "values": {"sites": {"Ti": {"Vzz_1e21_V_per_m2": -0.07, "asymmetry": 0.0, "Vzz_axis": "along c", "isotope": "49Ti", "quadrupole_coupling_size_MHz": 0.416, "highest_NQR_line_MHz": 0.089}, "W1": {"Vzz_1e21_V_per_m2": 1.57, "asymmetry": 0.0}, "W2": {"Vzz_1e21_V_per_m2": 13.1, "asymmetry": 0.93}}}, "ground_state": {"method": "r²SCAN", "program": "dft", "energy_above_hull_meV_per_atom": 59, "magnetic_order": "none"}, "notes_on_the_results": {"notes": ["At Ti, a coarser mesh of k-points changes the gradient by 13%.", "At W1 and W2, a coarser mesh of k-points may change the gradient by up to a quarter, or by 0.04 × 10²¹ V/m² where it is small.", "Where the asymmetry is near 1, Vzz's sign and axis say little.", "The remaining notes are on the crystal's structure and ground state.", "Another structure of this formula, one built by analogy with a form of TiMo₃, in space group Immm, lies 36 meV per atom below the crystal."]}, "run_times": {"this_property": ["r²SCAN single point with electric field gradients (4 atoms, 15,552 k-points): 12 s on 16 vCPUs (AMD EPYC).", "r²SCAN single point with electric field gradients (4 atoms, 5,832 k-points): 14 s on 4 vCPUs (AMD EPYC).", "Together these used 4.1 vCPU-minutes."]}}